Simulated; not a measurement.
{"material": "amorphous As₂₇Se₄₇Te₁₈S₈", "family": "infrared chalcogenide glasses", "design": {"base": "Se", "second": "Te", "second_percent": 18, "third": "As", "third_percent": 27, "fourth": "S", "fourth_percent": 8}, "nominal_atomic_percent": {"As": 27.0, "S": 8.0, "Se": 47.0, "Te": 18.0}, "method": "One cell of this glass, which learned potentials quenched from the melt and DFT then relaxed. One cell's values scatter about the glass's. The melts were cooled under a load, which was chosen to bring six trial glasses near their measured densities. So fast a quench leaves more disorder than a real glass has, and the composition may really crystallise or unmix. VASP then calculated the cells in r²SCAN+rVV10 at one k-point, without spin. A cell counts as relaxed if no force is over 0.15 eV/Å. A learned potential proposes how the ions follow a strain or a field, and directions in which it slides are pinned. That can leave one cell's modulus a fifth too high. The moduli are Voigt's averages, an upper bound. Neighbours are counted within 0.4 Å of the sum of their covalent radii but not across four-membered rings, and their means are over the atoms. The mean bond length averages each kind of bond's median. The formation energy is from the elements' crystals and molecules, whose runs had their own cutoff and k-meshes, with no correction. The electrons' responses are plain r²SCAN's. The spectrum is of independent electrons on a finer mesh, with the empty bands raised by HSE06's shift. Tauc's line is fitted where α is 100,000 to 400,000 per cm. The index is at 1550 nm, from that spectrum alone. The index leaves out the defects' absorption, below the Tauc gap or under 0.25 eV in r²SCAN. A nearly gapless cell's index can be a fifth from the others'.", "check_against_measurements": {"summary": "Against measurements on chalcogenide films and glasses, this method's mean error, and its root-mean-square error in a change, were: density 3% low and 4% (32 cases, and 1 with no value); Young's modulus 14% low and 20% (32 cases); index 7% high and 11% (18 cases); dielectric constant κ 4% high and 24% (8 cases, and 2 with no value); Tauc gap 22% low and 29% (27 cases). Over amorphous materials of all sorts, they were 1% high and 2% for 50 bond lengths, and 1% high and 13% for 53 coordination numbers. Between like materials the Tauc gap did no better than predicting no change. There were too few cases to judge dielectric constant κ. No formation energy or thermal conductivity was compared.", "properties": {"density": {"bar": "met", "least_change_taken_as_resolved": "10%"}, "Young's modulus": {"bar": "missed, with an error in a change of 20%, against a bar of 13% and 44% for predicting no change", "least_change_taken_as_resolved": "22%"}, "refractive index": {"bar": "missed, with an error in a change of 11%, against a bar of 3.5% and 22% for predicting no change", "least_change_taken_as_resolved": "13%"}, "mean bond length": {"bar": "missed, with an error in a change of 2.7% among films, against a bar of 2% and 22% for predicting no change", "least_change_taken_as_resolved": "4%"}, "mean coordination number": {"bar": "missed, with an error in a change of 13% (15% among films), against a bar of 10% and 69% for predicting no change", "least_change_taken_as_resolved": "17%"}}, "failed": {"Tauc gap, between like materials": "an error in a change of 29%, against a bar of 9% and 24% for predicting no change"}}, "atoms_in_the_cell": {"As": 26, "S": 8, "Se": 46, "Te": 18}, "density_g_per_cm3": 4.597, "youngs_modulus_gpa": 18.12, "mean_coordination": 2.265, "mean_bond_length_angstrom": 2.466, "formation_energy_ev_per_atom": 0.01, "bulk_modulus_gpa": 14.33, "shear_modulus_gpa": 7.027, "failures": [], "structure_from_the_learned_potential": {"cubic_cell_side_angstrom": 14.393, "positions_angstrom": {"As": [[5.288, 1.868, 9.968], [0.2, 3.723, 11.564], [0.551, 6.414, 5.866], [5.52, 7.432, 0.815], [7.348, 10.075, 7.543], [7.74, 4.381, 11.011], [2.952, 8.817, 12.813], [12.236, 3.521, 14.014], [1.18, 7.028, 0.978], [9.249, 12.466, 7.623], [11.376, 5.598, 6.471], [0.739, 12.742, 1.707], [7.074, 8.956, 12.686], [12.496, 13.65, 9.36], [11.532, 3.049, 4.109], [3.167, 0.0, 3.756], [9.607, 1.816, 9.464], [10.442, 9.956, 12.152], [11.552, 10.062, 8.598], [13.444, 0.553, 6.064], [10.016, 5.727, 12.949], [12.145, 11.767, 2.434], [2.784, 13.235, 13.497], [9.055, 10.015, 1.714], [4.736, 0.884, 6.497], [13.033, 5.601, 2.792]], "S": [[2.364, 8.627, 2.134], [13.475, 7.548, 1.741], [8.705, 10.945, 5.962], [10.999, 9.865, 2.889], [8.55, 2.276, 11.429], [14.133, 10.738, 1.985], [7.789, 1.272, 8.164], [5.936, 9.498, 10.795]], "Se": [[13.65, 2.388, 1.267], [4.43, 12.196, 12.1], [3.886, 2.956, 11.528], [8.78, 0.206, 13.943], [10.026, 2.968, 2.322], [5.106, 3.731, 8.206], [11.592, 12.303, 0.168], [3.989, 0.154, 8.723], [5.904, 0.639, 1.942], [12.554, 2.399, 11.859], [9.811, 5.594, 10.55], [12.634, 12.88, 7.026], [10.158, 13.972, 10.173], [12.643, 11.425, 10.276], [5.686, 9.739, 0.143], [13.983, 5.086, 9.636], [2.677, 1.6, 5.497], [9.858, 9.061, 9.99], [8.304, 11.009, 12.61], [11.65, 0.661, 4.48], [10.399, 8.003, 13.649], [13.238, 8.347, 8.389], [8.933, 0.32, 6.547], [9.987, 3.728, 5.882], [6.732, 4.772, 2.263], [0.81, 5.168, 3.787], [2.394, 7.923, 5.907], [12.727, 2.117, 7.821], [5.296, 9.968, 6.206], [3.85, 6.702, 13.597], [4.73, 13.232, 5.19], [11.767, 6.868, 4.425], [3.86, 10.16, 8.069], [0.678, 8.551, 13.567], [1.942, 4.577, 6.586], [2.997, 12.033, 1.226], [9.692, 7.293, 6.961], [7.688, 5.167, 13.292], [7.912, 8.457, 3.212], [13.723, 5.298, 13.286], [8.221, 12.08, 2.802], [0.94, 11.918, 12.654], [2.453, 8.04, 10.588], [4.141, 7.547, 2.808], [1.024, 13.209, 4.076], [7.1, 12.201, 8.641]], "Te": [[3.397, 3.544, 1.232], [4.925, 1.839, 13.874], [5.891, 3.954, 4.541], [10.81, 0.375, 0.975], [13.785, 14.034, 12.525], [7.65, 5.977, 7.76], [4.884, 7.494, 9.884], [5.8, 6.413, 5.754], [1.934, 11.656, 7.357], [1.227, 14.3, 10.379], [1.487, 10.165, 5.035], [2.977, 4.931, 8.932], [13.161, 7.254, 10.72], [0.735, 2.155, 8.805], [6.181, 14.063, 11.975], [6.972, 13.12, 0.771], [1.46, 1.843, 0.13], [8.908, 6.055, 2.721]]}}, "structure_relaxed_by_dft": {"cubic_cell_side_angstrom": 14.323, "positions_angstrom": {"As": [[5.182, 2.058, 9.681], [0.224, 4.075, 11.904], [0.376, 6.535, 5.813], [5.52, 7.437, 0.709], [7.429, 9.982, 7.167], [7.593, 4.14, 10.663], [2.788, 8.695, 12.878], [12.122, 3.153, 14.128], [1.008, 6.944, 1.007], [9.363, 12.404, 7.489], [11.148, 5.524, 6.514], [0.778, 12.664, 1.78], [7.155, 8.988, 12.679], [12.553, 13.562, 9.45], [11.447, 3.021, 4.267], [3.235, 0.009, 3.613], [9.614, 1.639, 9.594], [10.506, 9.922, 12.118], [11.606, 10.122, 8.545], [13.502, 0.702, 6.237], [9.693, 5.575, 12.732], [12.066, 11.63, 2.499], [2.877, 13.089, 13.585], [8.907, 9.971, 1.801], [4.947, 0.864, 6.372], [12.769, 5.611, 2.755]], "S": [[2.295, 8.627, 1.92], [13.339, 7.621, 1.879], [8.996, 10.869, 5.777], [10.912, 9.699, 2.821], [8.463, 2.168, 11.501], [14.104, 10.653, 2.154], [7.836, 1.149, 8.236], [6.305, 9.439, 10.619]], "Se": [[13.713, 2.283, 1.475], [4.519, 12.119, 12.148], [3.679, 2.943, 11.298], [8.821, 0.146, 13.926], [9.981, 3.008, 2.438], [4.85, 3.756, 7.869], [11.733, 12.285, 0.205], [4.042, 0.178, 8.551], [5.83, 0.702, 1.811], [12.779, 2.35, 11.871], [9.769, 5.321, 10.336], [12.819, 12.846, 7.107], [10.165, 13.679, 10.209], [12.845, 11.269, 10.25], [5.537, 9.749, 0.002], [14.22, 5.457, 9.975], [3.042, 1.84, 5.256], [9.919, 9.031, 9.954], [8.409, 11.031, 12.61], [11.693, 0.649, 4.611], [10.394, 7.838, 13.409], [12.957, 8.128, 8.271], [9.169, 0.43, 6.618], [9.776, 3.644, 5.979], [6.817, 4.669, 1.748], [0.539, 5.099, 3.856], [2.313, 7.905, 5.825], [12.684, 2.043, 8.087], [5.375, 9.759, 5.865], [3.828, 6.575, 13.452], [4.784, 13.168, 5.069], [11.42, 6.782, 4.414], [4.046, 10.102, 7.827], [0.478, 8.107, 13.267], [1.386, 4.529, 6.728], [3.085, 11.954, 1.458], [9.398, 7.13, 7.041], [7.278, 5.382, 12.697], [7.775, 8.353, 3.243], [13.185, 5.275, 13.519], [8.089, 12.022, 2.954], [1.011, 11.76, 12.861], [2.665, 8.5, 10.451], [4.114, 7.693, 2.694], [1.013, 13.361, 4.091], [7.082, 12.129, 8.26]], "Te": [[3.436, 4.009, 1.586], [4.93, 1.819, 13.508], [5.514, 3.773, 3.776], [10.821, 0.274, 1.077], [14.001, 14.038, 12.577], [7.302, 5.681, 7.453], [4.972, 7.568, 9.91], [5.582, 6.225, 5.34], [2.029, 11.607, 7.407], [1.355, 14.09, 10.31], [1.279, 10.145, 5.141], [2.833, 5.078, 8.775], [12.381, 7.201, 10.622], [0.752, 2.18, 9.129], [6.119, 14.178, 11.927], [6.975, 13.048, 0.842], [1.792, 2.039, 0.555], [8.849, 5.924, 2.845]]}}, "run_times": ["melt and quench on a learned NEP in LAMMPS, and an anneal on PET-MAD-S 1.6, 6 runs (98 to 102 atoms): 993 to 1,487 s each on 4 vCPUs (AMD EPYC).", "r²SCAN+rVV10 relaxation in VASP, 6 runs (98 to 102 atoms): 1,087 to 4,787 s each on 16 vCPUs (AMD EPYC).", "r²SCAN response to a field in VASP, 3 runs (98 to 102 atoms): 1,884 to 4,282 s each on 16 vCPUs (AMD EPYC).", "r²SCAN+rVV10 force constants in VASP, 3 runs (98 to 102 atoms): 592 to 766 s each on 16 vCPUs (AMD EPYC, Intel Xeon).", "r²SCAN+rVV10 elastic constants in VASP, 5 runs (98 to 102 atoms): 830 to 1,469 s each on 16 vCPUs (AMD EPYC, Intel Xeon).", "HSE06 levels in VASP, 3 runs (98 to 102 atoms): 290 to 440 s each on 16 vCPUs (AMD EPYC, Intel Xeon).", "r²SCAN optical spectrum in VASP, 3 runs (98 to 102 atoms): 574 to 1,052 s each on 16 vCPUs (AMD EPYC, Intel Xeon)."]}